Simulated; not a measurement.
{"formula": "TlSbP2S6", "space_group": "P2_1", "property": "Seebeck coefficient against doping and temperature", "of": {"carriers": "holes"}, "method": {"name": "Boltzmann equation at a constant relaxation time, on r²SCAN's bands with spin–orbit coupling and without rVV10", "program": "The DFT code and BoltzTraP2 26.3.1", "known_error": "In our only tests with gaps over 1 eV in r²SCAN, on three oxides and TiCoSb, whose gaps reach 2.2 eV, it fell short of all 14 measured coefficients, typically by a third. Our checks add no k-points between the lines that a note describes, so a value can occasionally be off by several times what they show, above all where many bands cross near an edge, as in a supercell."}, "notes": ["Each mass is that of one parabolic band with as many holes and the same conductivity or Seebeck coefficient.", "The values without an axis are for grains of all orientations side by side. In so low a symmetry the axes are the conductivity's principal ones, which are found anew at each doping and temperature.", "While one sign of carrier conducts, the coefficient depends on how the relaxation time changes with energy, and not on its length. The second set of values has scattering in proportion to the density of states, which in doped crystals missed measurements by more, nearly always falling short, and sometimes had the wrong sign.", "The highest power factor is sought among the dopings of 10¹⁷ to 10²¹ per cm³ that give the coefficient the carriers' own sign, and leave the Fermi level within 0.5 eV of the gap.", "Doping only moves the Fermi level in the static crystal's bands, which is crude at 10²¹ per cm³. Phonon drag and polarons are left out, and whether the crystal can be so doped or so heated isn't calculated.", "The remaining notes are on the crystal's structure and ground state.", "The gap in r²SCAN+rVV10 is typically 20 to 30% too narrow, by our tests."], "structure": {"cell": {"a": 6.592, "b": 7.667, "c": 9.597, "beta": 91.13}, "sites": [["Tl", "2a", 0.1898, 0, 0.006], ["Sb", "2a", 0.3159, 0.7119, 0.4834], ["P", "2a", 0.1939, 0.2917, 0.3259], ["P", "2a", 0.3002, 0.5106, 0.1916], ["S", "2a", 0.0707, 0.7062, 0.7529], ["S", "2a", 0.0897, 0.6964, 0.2291], ["S", "2a", 0.1683, 0.4069, 0.5206], ["S", "2a", 0.3309, 0.4247, 0.0003], ["S", "2a", 0.4123, 0.1014, 0.3245], ["S", "2a", 0.441, 0.0863, 0.6991]], "relaxed_in": "r²SCAN+rVV10", "starting_structure": "a calculated one from the Materials Project"}, "values": {"net_doping_per_cm3": [1e+18, 1e+19, 1e+20, 1e+21], "seebeck_coefficient_microvolt_per_K": {"300 K": [657, 459, 269, 94], "600 K": [727, 528, 330, 132], "900 K": [752, 554, 355, 154]}, "seebeck_coefficient_with_scattering_by_density_of_states_microvolt_per_K": {"300 K": [556, 359, 182, 78], "600 K": [678, 480, 286, 110], "900 K": [723, 524, 327, 134]}, "seebeck_coefficient_by_axis_microvolt_per_K": {"best conducting": {"300 K": [624, 428, 253, 100], "600 K": [737, 538, 340, 137], "900 K": [757, 558, 359, 155]}, "second": {"300 K": [686, 487, 277, 103], "600 K": [702, 503, 306, 143], "900 K": [763, 564, 366, 163]}, "third": {"300 K": [674, 476, 285, 74], "600 K": [740, 541, 343, 113], "900 K": [734, 536, 338, 140]}}, "conductivity_over_relaxation_time_1e18_per_ohm_m_s": {"300 K": [0.015, 0.15, 1.4, 13], "600 K": [0.012, 0.12, 1.2, 10], "900 K": [0.0097, 0.096, 0.95, 8.4]}, "conductivity_over_relaxation_time_by_axis_1e18_per_ohm_m_s": {"best conducting": {"300 K": [0.019, 0.19, 1.7, 17], "600 K": [0.015, 0.15, 1.5, 14], "900 K": [0.012, 0.12, 1.2, 11]}, "second": {"300 K": [0.015, 0.15, 1.5, 11], "600 K": [0.011, 0.11, 1.1, 9.2], "900 K": [0.0085, 0.085, 0.84, 7.7]}, "third": {"300 K": [0.011, 0.11, 1.1, 11], "600 K": [0.0099, 0.099, 0.99, 8.2], "900 K": [0.008, 0.08, 0.78, 6.4]}}, "undoped_seebeck_coefficient_microvolt_per_K": {"900 K": 12}, "undoped_seebeck_coefficient_with_scattering_by_density_of_states_microvolt_per_K": {"900 K": -330}, "undoped_seebeck_coefficient_by_axis_microvolt_per_K": {"best conducting": {"900 K": -207}, "second": {"900 K": 285}, "third": {"900 K": -51}}, "undoped_conductivity_over_relaxation_time_1e18_per_ohm_m_s": {"900 K": 1.9e-05}, "undoped_conductivity_over_relaxation_time_by_axis_1e18_per_ohm_m_s": {"best conducting": {"900 K": 2e-05}, "second": {"900 K": 2e-05}, "third": {"900 K": 1.7e-05}}, "undoped_carriers_of_each_sign_per_cm3": {"900 K": 980000000000000.0}, "fermi_level_below_the_valence_band_top_eV": {"300 K": [-0.12, -0.06, 0.0, 0.09], "600 K": [-0.31, -0.19, -0.07, 0.07], "900 K": [-0.52, -0.35, -0.16, 0.04]}, "conductivity_mass_in_electron_masses": {"300 K": [1.9, 1.9, 2.0, 2.2], "600 K": [2.4, 2.4, 2.4, 2.7], "900 K": [2.9, 2.9, 3.0, 3.3]}, "seebeck_mass_in_electron_masses": {"300 K": [3.5, 3.6, 3.7, 3.3], "600 K": [3.0, 3.0, 3.0, 2.6], "900 K": [2.5, 2.5, 2.4, 2.1]}, "highest_power_factor_over_relaxation_time_1e10_W_per_m_K2_s": {"300 K": 15, "600 K": 21, "900 K": 21}, "doping_at_that_power_factor_per_cm3": {"300 K": 4e+20, "600 K": 5e+20, "900 K": 6e+20}, "seebeck_coefficient_at_that_power_factor_microvolt_per_K": {"300 K": 161, "600 K": 186, "900 K": 195}, "gap_of_these_bands_eV": 2.08}, "ground_state": {"method": "r²SCAN+rVV10", "program": "dft", "energy_above_hull_meV_per_atom": 0, "magnetic_order": "none"}, "notes_on_the_results": {"notes": ["The bands have a gap of 2.08 eV, against a gap of 2.17 eV without spin–orbit coupling.", "Within 0.3 eV of their top, the valence bands have maxima at the zone-boundary point k = (0.5, 0, 0) (one valley), at a point near k = (0.23, 0.38, 0.06) (4 valleys, 0.04 eV lower) and at a point near k = (0.25, 0.5, 0.04) (2 valleys, in one spin–orbit branch, 0.11 eV lower). Here k is in the reciprocal axes of the conventional cell. Valleys with a barrier of under 15 meV between them count as one. Where the coupling parts the spins, a valley that is named for a point may lie beside it. Where two bands cross, the interpolation can make the crossing look like a valley.", "The sums count the calculated bands' states within 1.2 eV of the band edges, with BoltzTraP2's limit on the Fermi function's argument (fd._FD_XMAX) set to 60. For the second set, our script finds the mean squared velocity at each energy in bins of 0.005 meV, on up to eight randomly shifted k-meshes.", "BoltzTraP2 interpolated the bands from 1,036 k-points that symmetry leaves distinct, and misses further points near the edges by about 1 meV. The crystal's lattice planes lie up to 9.6 Å apart, so each k-point near a band edge was put on a line of 16 across the zone, at right angles to those planes. As a check, the sums were repeated with lines of half as many, and with a Fourier series that is smoother from one line to the next, each time with other random shifts. That changes the given tables of Seebeck coefficients and conductivities by 5% or less, with a coefficient's size taken as at least 86 μV/K and at most 500.", "The undoped values hang on the gap, and the coefficient above all on the assumption that electrons and holes have the same relaxation time. At 900 K the two sets disagree even in its sign, so the bands alone don't settle it. At 900 K they hold only for a perfect crystal, since a real one's defects can outnumber so few carriers. At 300 and 600 K so few carriers cross the gap that they aren't given."]}, "run_times": {"this_property": ["r²SCAN single point (20 atoms, 24 k-points): 18 s on 4 vCPUs (AMD EPYC).", "r²SCAN single point (20 atoms, 80 k-points): 13 s on 16 vCPUs (AMD EPYC).", "r²SCAN single point with band energies, 3 runs (20 atoms, 24 k-points): from 12 s (bands at 20 k-points) to 23 s (bands at 74 k-points) on 16 vCPUs (AMD EPYC), summing to 51 s.", "r²SCAN+SOC single point with band energies (20 atoms, 24 k-points, bands at 28 k-points): 4.2 min on 4 vCPUs (Intel Xeon Platinum 8488C).", "r²SCAN+SOC single point with band energies (20 atoms, 24 k-points, bands at 147 k-points): 2.3 min on 16 vCPUs (AMD EPYC).", "r²SCAN+SOC single point with band energies (20 atoms, 24 k-points, bands at 37 k-points): 4 s on one H100 GPU.", "r²SCAN+SOC single point with band energies, 4 runs (20 atoms, 24 k-points): from 5.4 min (bands at 215 k-points) to 14 min (bands at 216 k-points) on 16 vCPUs (Intel Xeon), summing to 33 min.", "BoltzTraP2, band interpolation and Boltzmann transport, 3 runs (20 atoms, 32 bands): from 21 s (524 irreducible k-points) to 30 s (1,036 irreducible k-points) on 4 vCPUs (AMD EPYC), summing to 78 s.", "BoltzTraP2, band interpolation and search for valleys (20 atoms, 32 bands, 180 irreducible k-points): 4 s on 4 vCPUs (AMD EPYC).", "Together these used 10 vCPU-hours and 4 s of an H100."]}}